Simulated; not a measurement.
{"formula": "ScPd5Al2", "space_group": "I4/mmm", "property": "optical response and colour of a metal", "method": {"name": "r²SCAN", "program": "dft", "known_error": "In our tests on 21 metals, its reflectance near 633 nm missed the measured one by 4 percentage points in the median, but by 19 to 28 in copper, TiN and AuAl₂, and in an earlier test by 38 in VN."}, "notes": ["The spectrum is that of independent particles, without local fields or spin–orbit coupling. The free electrons' damping isn't calculated, but taken as 0.1 eV. The transitions between bands are smeared by 0.1 eV, and their lifetimes, which would smooth peaks and dips, are left out.", "A reflectance is a flat surface's at normal incidence, and the colour is that of its mirror reflection in daylight. They and ε are means over polarisations. The film is free-standing and has that mean ε, and the sunlight is AM1.5G. The sphere is far smaller than the wavelength, and a value for a range is a mean over photon energy. The dip is the lowest clear local minimum from 390 to 750 nm, and its place is only rough.", "The lowest plasmon is taken as the first energy at which ε₁ rises through zero with an ε₂ under 2, or under 5 if that zero is sharp."], "structure": {"cell": {"a": 4.045, "c": 14.6}, "sites": [["Sc", "2a", 0, 0, 0], ["Pd", "2b", 0, 0, 0.5], ["Pd", "8g", 0, 0.5, 0.14], ["Al", "4e", 0, 0, 0.2532]], "relaxed_in": "r²SCAN", "starting_structure": "a calculated one, made by putting other elements into a structure from the Materials Project or the Crystallography Open Database and relaxing it with the learned potential PET-OMat"}, "values": {"unscreened_plasma_energy_of_free_electrons_eV": 4.01, "least_unscreened_plasma_energy_over_polarisations_eV": 3.26, "polarisation_of_plasmon_and_onset": "across c", "lowest_plasmon_eV": null, "interband_onset_eV": null, "reflectance_percent": {"450 nm": 57, "550 nm": 53, "633 nm": 49, "650 nm": 48}, "permittivity_at_633_nm": {"ε1": 7.7, "ε2": 21}, "dip_in_reflectance": {"wavelength_nm": 670, "reflectance_percent": 48}, "interband_ε2": {"0.5 eV": 30, "0.75 eV": 35, "1 eV": 27, "1.25 eV": 31, "1.5 eV": 26, "2 eV": 22, "3 eV": 17, "5 eV": 7.0}, "colour_CIELAB": {"L*": 78, "a*": 0, "b*": -3, "C*": 3}, "sunlight_absorbed_by_an_opaque_piece_percent": 44, "daylight_through_a_10_nm_film_percent": 20, "width_of_hyperbolic_range_eV": 0.0, "absorption_of_a_small_sphere_in_water_um2_per_um3": {"400 to 700 nm": 12, "700 to 1350 nm": 5.5}, "mean_interband_ε2_from_800_to_2500_nm": 31}, "ground_state": {"method": "r²SCAN", "program": "dft", "energy_above_hull_meV_per_atom": 0, "magnetic_order": "none"}, "notes_on_the_results": {"notes": ["The free electrons' plasma energy is 4.01 eV (4.3 across c and 3.3 along c). The plasmon is given for light polarised across c, where the crystal conducts best. That polarisation's ε₁ first rises through zero at 1.02 eV, but with an ε₂ of 19 that is too damped to count as a plasmon. That polarisation has no plasmon up to 24 eV.", "Up to 8 eV, the mean ε₂ of the transitions between bands has local peaks of 36 at 0.7 eV, 33 at 1.3 eV and 23 at 2.2 eV. For light polarised across c, the ε₂ of the transitions between bands is already over 1 at 0.3 eV, the lowest energy that is looked at, so no onset is given.", "At 633 nm, depending on the polarisation, it reflects 46% across c and 56% along c, a contrast of 10 points.", "The absorption of a small sphere of it in water has no strong, clear peak between 0.5 and 5 eV, but rises to 65 μm² per μm³ by 5 eV. The sphere's plasmon needs ε₁ near −3.5 and a small ε₂.", "From 0.42 eV to 1.01 eV, ε₁ is negative for one polarisation and positive for another, and that is the widest of several such stretches. But to count as hyperbolic it has to be larger in size than ε₂ in both, and no such range is 0.05 eV wide. Within that stretch it comes nearest at 0.53 eV, where ε is −22 + 45i across c and 19 + 38i along c."]}, "run_times": {"this_property": ["r²SCAN single point with independent-particle optics (8 atoms, 512 k-points, 67 empty bands, k·p interpolation between the k-points): 9.9 min on 4 vCPUs (AMD EPYC)."]}}